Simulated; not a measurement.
{"formula": "YCoF5", "space_group": "C2/c", "property": "magnetic ground state among collinear orders", "method": {"name": "r²SCAN+U (U = 2.3 eV on Co)", "program": "dft", "known_error": "On oxides and halides with a U in our tests, it told rightly whether a magnet has a net moment or is an antiferromagnet in 158 of 184, missed measured ordered moments by 0.3 μB on average, and gave an order to 10 of 11 that really have none. Its competing phases and elements may have used any of our builds. Put on one zero, their energies agreed within 0.13 meV per atom in nine of ten, but about one magnetic run in fifty ended in another state."}, "notes": ["The moments are spins alone, and a site's is that within a sphere whose radius is about 0.4 of its atom's shortest bond.", "A label such as F3 counts that element's sites, in the structure's order.", "In our tests on five chlorides and bromides, the gap in r²SCAN with a U was up to 1.5 eV too narrow. We have tested no fluoride, whose gap may be several eV too narrow."], "caution": "Some of these results are doubtful; see the notes after them.", "values": {"magnetic_order": "antiferromagnetic", "kind_of_order_is_decided_in_this_method": true, "net_moment_μB_per_formula_unit": 0.0, "site_moments_μB": {"Co": [2.62, -2.62], "F3": [0.03, -0.03]}, "list_of_orders": [{"order": "spins opposed in all of the Co–Co pairs at 3.75 Å, all at 5.59 Å and none at 5.62 Å", "energy_meV_per_magnetic_atom": -7.2}, {"order": "the ground state's order (spins opposed in all of the Co–Co pairs at 3.75 Å, none at 5.59 Å and all at 5.62 Å)", "energy_meV_per_magnetic_atom": -7.2}, {"order": "spins opposed in all of the Co–Co pairs at 3.75 Å, half at 5.59 Å and half at 5.62 Å", "energy_meV_per_magnetic_atom": -7.1}, {"order": "spins opposed in half of the Co–Co pairs at 3.75 Å, all at 5.59 Å and half at 5.62 Å", "energy_meV_per_magnetic_atom": -3.6}, {"order": "parallel spins", "energy_meV_per_magnetic_atom": 0}]}, "structure": {"cell": {"a": 8.975, "b": 6.667, "c": 7.509, "beta": 114.11}, "sites": [["Y", "4e", 0, 0.4467, 0.25], ["Co", "4a", 0, 0, 0], ["F", "4e", 0, 0.1119, 0.25], ["F", "8f", 0.0101, 0.3136, 0.9653], ["F", "8f", 0.2403, 0.0274, 0.6264]], "relaxed_in": "r²SCAN+U (U = 2.3 eV on Co)", "starting_structure": "a calculated one from the Alexandria database"}, "ground_state": {"method": "r²SCAN+U", "program": "dft", "energy_above_hull_meV_per_atom": 67}, "notes_on_the_results": {"notes": ["By their coarse meshes of k-points, the list's energies can be several meV off.", "Spins are opposed in all of the Co–Co pairs at 3.75 Å. The spins form alternating (001) layers, 3.4 Å apart.", "This is the lowest state found from nine collinear starts. The list's distances and energies, per Co, are from rougher runs with fewer k-points, on the structure relaxed from parallel spins. With the full k-points, and relaxed only where that promised a gain, this state lies 7.2 meV per Co below parallel spins. Relaxing this order promised next to no gain, so its structure is the one to which the parallel start relaxed. The list leaves out further states, from −3.6 up.", "The electrons with a U may settle in several states, and this is the lowest that a search found in this cell."]}}